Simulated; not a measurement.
{"formula": "SrPd4SbP2", "space_group": "P4/mmm", "property": "orbital make-up of the electronic states", "method": {"name": "r²SCAN, with Löwdin's projections of the states", "program": "our DFT code", "known_error": "In our tests on 61 crystals, our DFT code and VASP agreed within 0.05 eV on a centre and 1 point on a share nine times in ten, but another choice of orbitals often changes a share by 10 to 60% of itself, and typically moves a centre by 0.1 eV, or by 0.3 for an early metal's d and 0.7 for a metal's p."}, "notes": ["Our DFT code projects the states on free atoms' orbitals, made orthogonal by Löwdin's method, and our own script averages over energy, so counts and shares are approximate.", "A shell's centre is the mean energy of the middle 80% of its filled states, over all its element's atoms, and its marks are the means around their 10% and 90% points. Its count includes its share of the bonds, so a formally empty shell has one too.", "Energies are from the Fermi level, and states are counted down to −12 eV, or −17 for Sb 5s, Sb 5p and P 3p. A shell may have gaps between its marks, so its centre is a mean and needn't be a level. Weight in a distant band can pull a mark far out, and the centre too.", "Densities of states are of both spins, and are converged to about 5%, except beside narrow peaks and in dips. Those at the Fermi level are averaged over about 0.1 eV, so beside a steep edge they take in its tail.", "The rest of the states lies in shells that aren't named, such as most elements' outer s, or in no orbital, as between the atoms. Most metals' empty p shells aren't projected on, so their neighbours' counts and shares take in part of that weight.", "The empty d shell of Sr is projected on for the shares, and not for the counts.", "The d shell of Sr is wide enough to take in part of the neighbours' states, so its weight at the Fermi level can be too high.", "These states are calculated without spin–orbit coupling, which would split Sb 5p."], "structure": {"cell": {"a": 4.311, "c": 7.91}, "sites": [["Sr", "1a", 0, 0, 0], ["Pd", "4i", 0, 0.5, 0.2975], ["Sb", "1b", 0, 0, 0.5], ["P", "2h", 0.5, 0.5, 0.1433]], "relaxed_in": "r²SCAN", "starting_structure": "a calculated one from the Alexandria database"}, "values": {"filled_shells": {"Pd 4d": {"electrons_per_atom": 9.3, "centre_eV": -3.39, "lower_mark_eV": -5.3, "upper_mark_eV": -1.6}, "Sb 5s": {"electrons_per_atom": 1.6, "centre_eV": -10.27, "lower_mark_eV": -11.2, "upper_mark_eV": -3.2}, "Sb 5p": {"electrons_per_atom": 3.4, "centre_eV": -4.21, "lower_mark_eV": -6.0, "upper_mark_eV": -0.5}, "P 3p": {"electrons_per_atom": 3.8, "centre_eV": -4.27, "lower_mark_eV": -6.8, "upper_mark_eV": -0.8}}, "states_at_the_fermi_level_per_eV_per_atom": 0.46, "mean_states_per_eV_per_atom_in_ranges_from_the_fermi_level": {"−1.5 to 0 eV": 0.53, "−0.3 to 0 eV": 0.46, "0 to 0.3 eV": 0.42, "0 to 1.5 eV": 0.34}, "shares_at_the_fermi_level_percent": {"Pd 4d": 41, "Sb 5p": 20, "P 3p": 18, "Sr 4d": 9, "Sb 5s": 1, "the rest": 12}, "states_at_the_fermi_level_per_eV_per_atom_of_its_element": {"Sr 4d": 0.31, "Pd 4d": 0.37, "Sb 5s": 0.048, "Sb 5p": 0.72, "P 3p": 0.33}}, "ground_state": {"method": "r²SCAN", "program": "our DFT code", "energy_above_hull_meV_per_atom": 39, "magnetic_order": "none"}, "notes_on_the_results": {"notes": ["Within 1.5 eV of the Fermi level the density of states, per eV and atom and averaged over about 0.1 eV, is highest (0.76) at −0.70 eV. Within 1.5 eV of the Fermi level it is lowest (0.27) at the upper end of that range."]}, "run_times": {"this_property": ["Our DFT code, r²SCAN single point with density of states, 2 runs (8 atoms, 320 k-points, 2,025-point k-mesh for the density of states): 13 s each on 16 vCPUs (AMD EPYC).", "Of these, the runs added for the analysis of the shells (methods run: r²SCAN) used 3.5 vCPU-minutes.", "Of these, the runs added for the analysis of the Fermi level (methods run: r²SCAN) used 3.5 vCPU-minutes.", "A calculation may also rest on runs that weren't added for it."]}}